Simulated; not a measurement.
{"formula": "Al4Sb3As", "space_group": "P-43m", "property": "phonon-limited carrier mobility", "of": {"carriers": "holes"}, "method": {"name": "Iterated Boltzmann equation with all phonons and electron–phonon matrix elements in PBEsol at the structure given, dipoles and quadrupoles included, on bands that our own script fitted to HSE06's, with spin–orbit coupling in the bands but not in the permittivities", "program": "ABINIT 10.8.3, and our DFT code for HSE06's bands", "known_error": "It leaves out defects, dopants and two-phonon scattering, and in our tests on ten mobilities it gave 0.7 to 3.2 times the measured value, and typically 1.7 times."}, "notes": ["The mobility is the ordered model's. Order can split the bands' edges, and scattering by disorder is left out, so the disordered alloy's may be several times lower.", "The remaining notes are on the crystal's structure and ground state.", "Without spin–orbit coupling, a narrow gap in r²SCAN+rVV10 of a compound of Sb, Te, Hg or Tl can be too wide as well as too narrow.", "With spin–orbit coupling a gap in r²SCAN+rVV10 is usually too narrow, so it needn't be nearer the real one than the gap without."], "values": {"drift_mobility_300K_cm2_per_V_s": 430, "weighted_mobility_300K_cm2_per_V_s": 220, "diffusion_coefficient_300K_cm2_per_s": 11, "momentum_relaxation_time_300K_fs": 100, "acoustic_branches_share_of_resistance_to_nearest_5_percent": 30, "conductivity_mass_300K_in_electron_masses": 0.42, "density_of_states_mass_of_all_valleys_300K_in_electron_masses": 0.64, "effective_density_of_states_300K_1e19_per_cm3": 1.3, "modelled_seebeck_coefficient_at_1e18_per_cm3_300K_microvolt_per_K": 380, "modelled_highest_power_factor_300K_microwatt_per_cm_K2": 22, "electronic_permittivity": 10.0, "static_permittivity": 11.5, "highest_phonon_energy_meV": 43}, "structure": {"cell": {"a": 6.035}, "sites": [["Al", "4e", 0.2402, 0.2402, 0.2402], ["Sb", "3c", 0, 0.5, 0.5], ["As", "1a", 0, 0, 0]], "relaxed_in": "r²SCAN+rVV10", "starting_structure": "an ordered model of a disordered alloy, made by putting other elements into a structure from the Materials Project or the Crystallography Open Database and relaxing it with the learned potential PET-OMat"}, "ground_state": {"method": "r²SCAN+rVV10", "program": "our DFT code", "energy_above_hull_meV_per_atom": 25, "magnetic_order": "none"}, "notes_on_the_results": {"notes": ["The holes lie in one valley at Γ. The band nearest the gap holds 92% of the holes, and the next bands hold the rest.", "The permittivities are PBEsol's, with its gap widened by 0.69 eV, as much as HSE06 widens it between PBEsol's edges. 1/ε∞ − 1/ε₀, together with the polar phonons' energy, sets how strongly those of long wavelength scatter. At shorter wavelengths the scattering keeps more of PBEsol's own screening.", "The Seebeck coefficient and the power factor are from a model with these carriers alone, in which the conductivity is a power of the energy, fitted to the Boltzmann equation's solution. The power factor is the highest within the doping that the model covers, at about 10¹⁹ per cm³. The model leaves out scattering by dopants, screening by their carriers, and phonon drag. In our tests on 19 samples of seven crystals, within the doping that it covers, the model gave 0.3 to 1.4 times the measured Seebeck coefficients, and typically 0.8 times. It gave 1.2 to 6 times four measured power factors. With a third as many wavevectors the power factor is 15% higher.", "With PBEsol's own bands (conductivity mass 0.44 mₑ) and electronic permittivity (11.8), the mobility would be about the same. With a third as many wavevectors for the carriers, the mobility is 6% higher."]}, "run_times": {"this_property": ["ABINIT, PBEsol search for band valleys with its ground state (8 atoms, bands with spin–orbit coupling): 4.4 min on 32 vCPUs (AMD EPYC).", "ABINIT, PBEsol DFPT electron–phonon coupling with its ground state and iterative Boltzmann mobilities (8 atoms, 3×3×3 q-mesh, k-meshes up to 42×42×42 near the band edge, bands with spin–orbit coupling): 30 min on 60 vCPUs (Intel Xeon)."]}}